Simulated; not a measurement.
{"formula": "Cs4RbH5", "space_group": "R-3m", "property": "effective masses", "method": {"name": "r²SCAN+rVV10 without spin–orbit coupling or phonons, as the bare bands' conductivity masses, averaged over each edge's carriers at 300 K", "program": "The DFT code and BoltzTraP2 26.3.1", "known_error": "In our tests against HSE06 with spin–orbit coupling, r²SCAN's mean masses were 8% off for the electrons of 12 semiconductors and 13% off for the holes of nine, which were mostly too light."}, "notes": ["A carrier's mass is the harmonic mean over directions.", "The distance to the next band is the least at one k-point, among the states within 0.1 eV of the edge.", "Coordinates of k are in the reciprocal axes of the conventional cell.", "The remaining notes are on the crystal's structure and ground state.", "The gap in r²SCAN+rVV10 is typically 20 to 30% too narrow, by our tests."], "values": {"electron_mass_mₑ": 0.5, "electron_masses_by_direction_mₑ": {"in the ab plane": 0.47, "along c": 0.57}, "electron_density_of_states_mass_mₑ": 1.1, "effective_density_of_conduction_states_at_300_K_per_cm3": 3e+19, "conduction_bottom_at": "zone-boundary point k = (0.5, 0, 0.5)", "distance_to_the_next_conduction_band_eV": 0.3, "hole_mass_mₑ": 0.87, "hole_masses_by_direction_mₑ": {"in the ab plane": 0.86, "along c": 0.9}, "hole_density_of_states_mass_mₑ": 1.5, "effective_density_of_valence_states_at_300_K_per_cm3": 4.6e+19, "valence_top_at": "zone-boundary point k = (0, 0, 1.5)", "distance_to_the_next_valence_band_eV": 0.1}, "structure": {"cell": {"a": 4.389, "c": 54.07}, "sites": [["Cs", "6c", 0, 0, 0.2006], ["Cs", "6c", 0, 0, 0.3981], ["Rb", "3a", 0, 0, 0], ["H", "3b", 0, 0, 0.5], ["H", "6c", 0, 0, 0.0987], ["H", "6c", 0, 0, 0.303]], "relaxed_in": "r²SCAN+rVV10", "starting_structure": "a calculated one from the Alexandria database"}, "ground_state": {"method": "r²SCAN+rVV10", "program": "dft", "energy_above_hull_meV_per_atom": 8, "magnetic_order": "none"}, "run_times": {"this_property": ["r²SCAN+rVV10 single point with band energies (10 atoms, 49 k-points, bands at 28 k-points): 11 s on 4 vCPUs (AMD EPYC).", "r²SCAN+rVV10 single point with band energies, 5 runs (10 atoms, 49 k-points): from 6 s (bands at 148 k-points) to 30 s (bands at 254 k-points) on 16 vCPUs, summing to 63 s.", "BoltzTraP2, band interpolation and Boltzmann transport (10 atoms, 4 bands, 554 irreducible k-points): 16 s on 4 vCPUs (AMD EPYC).", "Together these used 19 vCPU-minutes."]}}